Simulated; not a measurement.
{"formula": "Mn2TiO4", "space_group": "P4_322", "property": "surface energy and band edges", "of": {"face": "(0 0 1)", "terminations": ["Mn, with O at 0.89 Å beneath it as cut", "O, with MnTiO2 at 0.18 Å beneath it as cut"]}, "method": {"name": "r²SCAN+U (U = 1.7 eV on Mn and 1.4 eV on Ti) on a slab", "program": "dft"}, "notes": ["The cut breaks 10.5 Mn–O (2.06 to 2.19 Å) and 5.3 Ti–O (1.98 Å) bonds per nm², for the two new faces together.", "The slab's two sides differ, so its energy and stress are their means, and any pair of numbers is in the order of the terminations.", "With a U, the d or f electrons at a face may have several states, and no other was sought.", "The slab is bare and stoichiometric. A learned potential (PET-OMat) chose its cut.", "The remaining notes are on the crystal's structure and ground state.", "In our tests on oxides of divalent Mn or Ni, the gap in r²SCAN with a U was mostly too narrow, by up to 1.8 eV.", "r²SCAN+U can choose the wrong magnetic order, or give one to a crystal that really has none."], "caution": "Some of these results are doubtful; see the notes after them.", "values": {"mean_surface_energy_J_per_m2": null, "ionisation_energy_eV": null, "electron_affinity_eV": null}, "structure": {"cell": {"a": 6.168, "c": 8.59}, "sites": [["Mn", "4a", 0, 0.2528, 0], ["Mn", "4c", 0.2512, 0.2512, 0.625], ["Ti", "4b", 0.5, 0.245, 0], ["O", "8d", 0.0354, 0.2716, 0.2538], ["O", "8d", 0.2702, 0.4845, 0.0209]], "relaxed_in": "r²SCAN+U (U = 1.7 eV on Mn and 1.4 eV on Ti)", "starting_structure": "a calculated one from the Materials Project", "slab": {"atoms": 84, "thickness_A": 25.8, "surface_cell": {"a": 6.17, "b": 6.17, "gamma": 90.0}}}, "ground_state": {"method": "r²SCAN+U", "program": "dft", "energy_above_hull_meV_per_atom": 0, "magnetic_order": "ferrimagnetic"}, "notes_on_the_results": {"notes": ["As cut, the slab has an electric field inside, from a polar cut or from charge that passes between its sides, and it wasn't relaxed. Another termination of this face needn't have one. Such a field tilts a slab's levels, and makes its energy depend on its thickness. So its figures are unreliable, and none is given as a value."], "on_the_method": {"known_error": "None applies, since it gives no value."}}, "run_times": {"this_property": ["The learned potential PET-OMat, first guess at the structure, which DFT may not use (28 atoms): 10 s on 4 vCPUs (Intel Xeon).", "The learned potential PET-OMat, screening and relaxations of candidate slabs, 5 runs: from 76 s (at most 96 atoms, 1 face) to 6.3 min (at most 200 atoms, 6 faces) on 16 vCPUs (AMD EPYC), summing to 16 min.", "r²SCAN+U relaxation in a fixed cell, 4 runs (spin-polarised, cell with vacuum, 6 steps): from 48 s (56 atoms, 6 k-points) to 3.1 min (140 atoms, 4 k-points) on 16 vCPUs (AMD EPYC), summing to 7.4 min.", "r²SCAN+U single point, 14 runs (spin-polarised): from 26 s (56 atoms, 4 k-points, cell with vacuum) to 15 min (84 atoms, 81 k-points, cell with vacuum) on 16 vCPUs (AMD EPYC), summing to 51 min.", "r²SCAN+U single point, 4 runs (28 atoms, spin-polarised): from 35 s (48 k-points) to 63 s (40 k-points) on 4 vCPUs (AMD EPYC), summing to 3.3 min.", "r²SCAN+U single point (112 atoms, 54 k-points, spin-polarised, cell with vacuum): 17 min on 32 vCPUs (AMD EPYC).", "r²SCAN+U single point with band energies, 2 runs (spin-polarised, cell with vacuum): 4.6 min (84 atoms, 12 k-points, bands at 20 k-points) and 12 min (140 atoms, 9 k-points, bands at 16 k-points) on 16 vCPUs (AMD EPYC).", "r²SCAN+U single point with band energies (28 atoms, 32 k-points, bands at 1 k-point, spin-polarised): 31 s on 4 vCPUs (AMD EPYC).", "HSE06 single point with band energies (28 atoms, 32 k-points, bands at 2 k-points, spin-polarised): 2.3 min on 16 vCPUs (Intel Xeon).", "HSE06 single point, 2 runs (4 k-points, spin-polarised, cell with vacuum): 2.4 min (56 atoms) and 5.2 min (84 atoms) on 16 vCPUs (AMD EPYC).", "Together these used 36 vCPU-hours.", "These runs were for 4 cuts of its faces together."]}}